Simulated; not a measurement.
{"material": "amorphous SiO₂/largely crystalline HfO₂ with an oxide layer of 75% P and 25% Pr", "family": "dipole layers between amorphous silica and largely crystalline hafnia", "design": {"dopant": "P", "codopant": "Pr", "share": 25}, "added_cations_1e14_per_cm2": {"P": 5.44, "Pr": 1.81}, "method": "Learned potentials made this structure. NEP89 quenched the two films, and PET-MAD relaxed them, and then, with every mass set to 25 u, melted the middle of the stack at 5000 K, held it at 3200 K for 4.5 ps, cooled it to 1400 K in 9 ps and then to 100 K, and relaxed it. r²SCAN in our DFT code at 500 eV (PAW, Γ point, dipole correction) then relaxed it for up to 12 steps, towards 0.12 eV/Å. Atoms tagged 0 stayed where the potentials put them, and those tagged 2 moved as one body. The undoped stacks' and crystalline oxides' values were calculated beforehand in our DFT code, with the same PAW files. A threshold shift is the vacuum step of a blank, which is the same stack with a layer of HfO₂, less this stack's. The learned potential is poor for open 4f shells, so it melted La in place of Pr, and only the DFT relaxation tells the two apart. There Pr is trivalent, with its 4f electrons held in the core, so their levels are left out of the gap. In trials with P alone, no chain of bonds joined the silica to the hafnia in 3 of 16 cells. The shift of such a cell is that of two separate faces with the oxide between them, and not of a bonded gate stack.", "check_against_measurements": "This method missed its check: for six elements, differences between mean shifts were 0.32 V off, where 0.25 was allowed and predicting no change gives 0.44. That supports a large change's direction, and not its size. The other quantities are unchecked. No measured shift was compared for P. No measured shift was compared for Pr.", "limits": "There is no silicon channel, gate metal or fixed charge, and the layer was put at the interface by hand. The potentials have no explicit long-range electrostatics. PET-MAD's energies favour large dipoles more than r²SCAN's do, so it probably exaggerates differences between layers. The slab's free faces can set its gap. The melt's height is fixed by an assumed volume for each oxide, which the added thickness mostly repeats.", "note": "This is one small glass. Its step scatters from glass to glass by 0.6 to 1.2 V, depending on the layer, so only the mean of many is a prediction. A state's shares are as our DFT code divides it among the atoms, and another division would give other shares.", "caution": "Some of these results are doubtful; see the notes after them.", "zero_of_the_shifts": "The blank only adds HfO₂ to HfO₂, which should shift nothing, yet its vacuum step lies 0.26 ± 0.05 V from that of the stack with no layer, for an unknown cause. So the zero of these shifts is unsure by about that much, and those from the blank were mostly more negative than the measured ones.", "threshold_shift_of_all_cells_V": {"mean": -0.481, "standard_error": 0.098, "cells": 127, "mean_from_the_stack_with_no_layer": -0.208}, "r2SCAN": {"vacuum_step_hafnia_less_silica_eV": -0.03, "slab_gap_eV": 3.834, "highest_filled_state_shares": {"O": 0.95, "Si": 0.0, "Hf": 0.05, "P": 0.0, "Pr": 0.0}, "lowest_empty_state_shares": {"O": 0.41, "Si": 0.01, "Hf": 0.22, "P": 0.02, "Pr": 0.34}, "threshold_shift_V": -1.792, "largest_force_left_eV_per_angstrom": 0.11, "dopants": {"P": {"effective_coordination_number": 3.89, "oxygen_bond_angstrom": 1.544, "share_of_its_oxygens_on_Si": 0.05, "share_of_its_oxygens_on_Hf": 0.55}, "Pr": {"effective_coordination_number": 5.86, "oxygen_bond_angstrom": 2.474, "share_of_its_oxygens_on_Si": 0.0, "share_of_its_oxygens_on_Hf": 0.46}}, "Si_O_Si_bridges": 47, "oxygens_on_one_Si": 2, "O_O_bonds": 0}, "structure_from_the_learned_potentials": {"cell_angstrom": [10.5, 10.5, 30.0], "elements": "O O Si O O O O O O Si Si Si Si O O Si O Si O O O Si Si O O Si O O Si O O O O Si O Si Si O O Si O O O O O O O O Si O O O Si O O O O Si Si Si Si O Si Si O O O O O Si O O Hf O O Hf O Hf Hf O O O Hf Hf O O Hf O Hf O Hf O O O Hf O Hf O O O O O Hf O O O O O O O O O O O O O O O O Hf O O Hf Hf O O O Hf O O Hf Hf O O O Hf O O Hf Hf O Hf Hf Hf P O O P O Pr P O O O Pr O O O O O O O P O O O O O P P", "tags": "11001001010010001110111011101010100111100110100101100101011000010011101021212121212121112222221211111221222211121111211111121122221122221221212211111111111111111111111111", "positions_angstrom": [[2.052, 2.882, 12.799], [4.256, 8.639, 9.792], [0.344, 5.976, 6.157], [9.718, 9.804, 5.346], [2.976, 2.282, 8.959], [4.152, 6.838, 7.844], [7.251, 0.693, 5.23], [8.707, 4.464, 11.241], [0.529, 8.757, 7.464], [6.815, 9.807, 11.314], [0.458, 9.596, 8.836], [3.5, 6.407, 6.417], [4.649, 5.315, 11.394], [6.832, 5.11, 6.707], [0.654, 3.058, 7.889], [5.507, 4.121, 6.576], [6.871, 10.226, 9.741], [9.368, 8.449, 11.137], [7.806, 5.624, 9.056], [6.113, 8.684, 7.85], [0.867, 2.418, 10.443], [4.32, 3.158, 9.384], [7.81, 5.684, 10.658], [4.323, 5.068, 5.96], [0.302, 8.475, 11.945], [1.535, 9.503, 11.563], [4.257, 4.498, 12.728], [5.189, 3.599, 8.084], [1.332, 2.054, 8.939], [5.562, 2.706, 5.704], [6.269, 5.543, 11.196], [8.28, 10.356, 7.433], [6.316, 0.552, 12.164], [6.818, 10.139, 8.116], [4.544, 0.043, 5.314], [0.872, 2.073, 12.02], [3.512, 3.252, 13.468], [5.768, 8.643, 11.776], [9.651, 9.032, 9.639], [5.759, 1.071, 5.867], [3.595, 9.379, 7.464], [3.949, 6.742, 11.577], [5.232, 2.381, 10.532], [9.48, 6.137, 7.087], [3.394, 3.452, 15.051], [8.721, 3.647, 7.437], [3.735, 7.748, 5.455], [1.649, 9.431, 9.943], [0.486, 8.895, 5.83], [9.873, 2.487, 12.558], [8.62, 7.017, 11.101], [1.92, 6.02, 6.635], [4.563, 8.34, 8.268], [7.096, 2.903, 12.495], [1.916, 9.595, 5.385], [3.952, 4.557, 10.135], [0.292, 7.362, 5.261], [4.241, 8.293, 11.353], [5.784, 2.046, 12.04], [8.717, 0.44, 5.962], [3.476, 9.358, 5.836], [0.119, 4.393, 5.678], [10.071, 3.192, 6.672], [8.598, 3.501, 12.523], [9.642, 1.796, 5.96], [0.574, 0.648, 8.46], [3.016, 9.085, 12.098], [1.142, 0.468, 12.152], [4.588, 2.048, 13.152], [8.234, 5.179, 7.574], [8.297, 9.439, 11.829], [5.866, 0.78, 7.463], [6.729, 5.886, 23.243], [10.145, 5.863, 21.065], [4.981, 6.999, 22.952], [3.5, 3.573, 17.046], [6.728, 4.512, 24.716], [5.061, 4.391, 20.503], [1.482, 3.222, 24.344], [6.715, 5.432, 21.162], [3.231, 4.513, 24.714], [6.9, 0.556, 21.064], [8.481, 8.472, 24.339], [3.271, 6.847, 19.245], [1.483, 9.727, 22.757], [1.38, 5.89, 19.032], [6.847, 1.69, 19.35], [10.132, 8.578, 20.321], [3.229, 5.886, 23.241], [3.23, 9.762, 24.715], [10.23, 0.639, 23.239], [10.23, 4.515, 24.716], [3.231, 2.072, 24.77], [6.731, 7.322, 24.768], [1.552, 4.382, 20.479], [1.482, 4.476, 22.76], [10.201, 1.86, 19.548], [1.154, 0.028, 18.744], [1.597, 2.374, 20.287], [8.643, 0.468, 19.081], [5.059, 5.735, 18.949], [8.479, 4.477, 22.761], [8.481, 3.222, 24.343], [10.268, 3.877, 19.668], [10.231, 2.074, 24.768], [3.23, 7.321, 24.766], [4.981, 1.75, 22.953], [10.231, 7.325, 24.767], [1.944, 8.251, 18.049], [4.82, 2.161, 17.606], [3.3, 3.881, 19.254], [8.479, 9.726, 22.755], [5.389, 5.789, 16.131], [2.358, 7.958, 20.598], [7.163, 8.37, 20.218], [3.079, 0.383, 20.91], [8.48, 7.001, 22.952], [10.278, 0.486, 21.144], [2.193, 2.358, 17.579], [8.448, 4.558, 20.528], [3.322, 5.574, 21.029], [8.394, 2.557, 20.388], [10.199, 6.942, 19.291], [6.73, 0.636, 23.243], [3.166, 6.061, 17.124], [3.423, 10.382, 17.936], [10.23, 9.765, 24.709], [1.482, 8.472, 24.34], [4.98, 9.724, 22.758], [1.482, 1.753, 22.952], [8.484, 9.826, 20.689], [1.517, 9.644, 20.734], [4.981, 4.474, 22.758], [6.731, 2.072, 24.769], [6.731, 9.763, 24.714], [4.981, 8.47, 24.342], [5.069, 2.343, 20.246], [8.48, 1.753, 22.952], [3.23, 0.636, 23.244], [3.294, 1.68, 19.306], [1.48, 7.002, 22.951], [6.75, 5.61, 17.804], [10.23, 5.887, 23.244], [4.981, 3.221, 24.341], [9.043, 4.299, 15.374], [10.327, 5.019, 15.673], [4.724, 8.28, 19.506], [2.023, 9.774, 17.657], [1.634, 9.777, 16.204], [5.428, 10.392, 16.429], [8.897, 1.643, 16.601], [7.896, 4.699, 16.281], [9.759, 8.584, 14.922], [7.519, 9.28, 15.984], [1.112, 7.367, 15.719], [8.523, 5.942, 18.898], [6.821, 3.91, 19.048], [9.071, 2.652, 15.368], [9.815, 2.279, 17.598], [7.427, 1.568, 16.988], [8.679, 4.475, 13.864], [4.473, 8.181, 16.339], [6.147, 8.561, 19.09], [6.156, 10.058, 18.589], [9.483, 0.263, 16.157], [9.595, 8.375, 17.343], [3.262, 6.695, 14.776], [6.622, 7.648, 17.951], [9.016, 9.153, 16.121], [4.146, 6.714, 16.021]]}, "structure_after_r2SCAN": {"cell_angstrom": [10.5, 10.5, 30.0], "elements": "O O Si O O O O O O Si Si Si Si O O Si O Si O O O Si Si O O Si O O Si O O O O Si O Si Si O O Si O O O O O O O O Si O O O Si O O O O Si Si Si Si O Si Si O O O O O Si O O Hf O O Hf O Hf Hf O O O Hf Hf O O Hf O Hf O Hf O O O Hf O Hf O O O O O Hf O O O O O O O O O O O O O O O O Hf O O Hf Hf O O O Hf O O Hf Hf O O O Hf O O Hf Hf O Hf Hf Hf P O O P O Pr P O O O Pr O O O O O O O P O O O O O P P", "tags": "11001001010010001110111011101010100111100110100101100101011000010011101021212121212121112222221211111221222211121111211111121122221122221221212211111111111111111111111111", "positions_angstrom": [[2.014, 2.923, 12.713], [4.257, 8.666, 9.781], [0.344, 5.976, 6.157], [9.718, 9.804, 5.346], [2.972, 2.248, 8.903], [4.152, 6.838, 7.844], [7.251, 0.693, 5.23], [8.677, 4.422, 11.142], [0.529, 8.757, 7.464], [6.808, 9.747, 11.299], [0.458, 9.596, 8.836], [3.5, 6.407, 6.417], [4.64, 5.294, 11.356], [6.832, 5.11, 6.707], [0.654, 3.058, 7.889], [5.507, 4.121, 6.576], [6.884, 10.207, 9.735], [9.377, 8.436, 11.146], [7.803, 5.673, 9.03], [6.113, 8.684, 7.85], [0.858, 2.42, 10.406], [4.306, 3.113, 9.351], [7.801, 5.686, 10.635], [4.323, 5.068, 5.96], [0.322, 8.468, 11.933], [1.552, 9.5, 11.547], [4.273, 4.492, 12.7], [5.189, 3.599, 8.084], [1.333, 2.045, 8.922], [5.562, 2.706, 5.704], [6.254, 5.539, 11.145], [8.28, 10.356, 7.433], [6.211, 0.453, 12.136], [6.818, 10.139, 8.116], [4.544, 0.043, 5.314], [0.85, 2.07, 11.978], [3.486, 3.235, 13.371], [5.792, 8.543, 11.738], [9.664, 9.014, 9.641], [5.759, 1.071, 5.867], [3.595, 9.379, 7.464], [3.913, 6.715, 11.486], [5.223, 2.275, 10.424], [9.48, 6.137, 7.087], [3.364, 3.35, 14.945], [8.721, 3.647, 7.437], [3.735, 7.748, 5.455], [1.661, 9.423, 9.925], [0.486, 8.895, 5.83], [9.843, 2.468, 12.486], [8.63, 7.0, 11.112], [1.92, 6.02, 6.635], [4.563, 8.34, 8.268], [7.074, 2.791, 12.331], [1.916, 9.595, 5.385], [3.934, 4.49, 10.13], [0.292, 7.362, 5.261], [4.245, 8.263, 11.33], [5.74, 1.959, 11.94], [8.717, 0.44, 5.962], [3.476, 9.358, 5.836], [0.119, 4.393, 5.678], [10.071, 3.192, 6.672], [8.545, 3.444, 12.411], [9.642, 1.796, 5.96], [0.574, 0.648, 8.46], [3.038, 9.081, 12.078], [1.152, 0.471, 12.112], [4.515, 2.018, 13.0], [8.234, 5.179, 7.574], [8.302, 9.44, 11.808], [5.866, 0.78, 7.463], [6.372, 5.676, 23.002], [9.843, 5.639, 20.853], [4.623, 6.789, 22.711], [3.324, 3.393, 16.928], [6.37, 4.303, 24.474], [4.703, 4.226, 20.294], [1.124, 3.012, 24.102], [6.364, 5.264, 20.917], [2.874, 4.303, 24.473], [6.514, 0.412, 20.849], [8.123, 8.262, 24.098], [2.868, 6.595, 18.926], [1.125, 9.517, 22.515], [1.056, 5.543, 18.721], [6.421, 1.522, 19.113], [9.637, 8.408, 20.091], [2.871, 5.676, 22.999], [2.872, 9.553, 24.474], [9.873, 0.429, 22.998], [9.872, 4.305, 24.475], [2.873, 1.862, 24.528], [6.373, 7.112, 24.527], [1.216, 4.124, 20.225], [1.124, 4.267, 22.518], [9.776, 1.658, 19.307], [0.793, -0.279, 18.46], [1.231, 2.121, 19.965], [8.217, 0.281, 18.848], [4.689, 5.548, 18.694], [8.121, 4.267, 22.519], [8.123, 3.012, 24.101], [9.904, 3.658, 19.465], [9.873, 1.864, 24.526], [2.872, 7.112, 24.524], [4.623, 1.541, 22.711], [9.873, 7.115, 24.526], [1.659, 7.993, 17.619], [4.614, 1.902, 17.521], [2.984, 3.642, 19.069], [8.121, 9.517, 22.514], [5.116, 5.675, 15.908], [1.57, 7.638, 20.11], [6.61, 8.225, 20.15], [2.691, 0.099, 20.631], [8.122, 6.792, 22.71], [9.892, 0.293, 20.889], [1.994, 2.158, 17.294], [8.093, 4.385, 20.286], [2.949, 5.414, 20.769], [7.993, 2.392, 20.127], [9.987, 6.736, 19.184], [6.372, 0.426, 23.001], [2.864, 5.8, 16.866], [3.064, 10.173, 17.642], [9.872, 9.555, 24.467], [1.124, 8.262, 24.098], [4.622, 9.514, 22.517], [1.124, 1.544, 22.711], [8.04, 9.631, 20.454], [1.057, 9.449, 20.483], [4.624, 4.265, 22.516], [6.373, 1.862, 24.527], [6.373, 9.553, 24.473], [4.623, 8.26, 24.1], [4.705, 2.183, 20.093], [8.122, 1.543, 22.71], [2.872, 0.426, 23.002], [2.973, 1.426, 19.076], [1.122, 6.792, 22.709], [6.445, 5.514, 17.624], [9.872, 5.677, 23.002], [4.624, 3.011, 24.1], [8.782, 4.193, 15.243], [10.066, 4.886, 15.593], [4.216, 8.095, 19.323], [1.681, 9.549, 17.341], [1.267, 9.615, 15.898], [5.141, 10.151, 16.249], [8.581, 1.439, 16.296], [7.608, 4.594, 16.099], [9.394, 8.368, 14.543], [7.18, 9.066, 15.667], [0.743, 7.196, 15.468], [8.234, 5.83, 18.704], [6.472, 3.781, 18.8], [8.776, 2.556, 15.154], [9.532, 1.971, 17.329], [7.115, 1.354, 16.673], [8.505, 4.442, 13.721], [4.109, 7.99, 16.127], [5.658, 8.41, 18.976], [5.689, 9.902, 18.467], [9.121, 0.099, 15.709], [9.3, 8.25, 16.966], [2.937, 6.5, 14.546], [6.208, 7.542, 17.835], [8.684, 8.969, 15.748], [3.825, 6.524, 15.786]]}, "notes_on_the_results": {"known_limit": "Where our DFT code holds a lanthanide's 4f shell in the core, it uses pslibrary's PAW files with an added f projector. That projector was set by agreement with VASP, so a repeat in VASP isn't wholly independent. "}, "run_times": ["melt and quench of 2 cells with the learned potential PET-MAD, 64 runs (170 atoms): 2,153 to 7,219 s each on 4 vCPUs (AMD EPYC, Intel Xeon).", "r²SCAN relaxation in our DFT code, 128 runs (170 atoms): 154 to 1,458 s each on 16 vCPUs (AMD EPYC, Intel Xeon).", "HSE06 single point in our DFT code, 4 runs (170 atoms): 589 to 889 s each on 16 vCPUs (AMD EPYC, Intel Xeon)."]}